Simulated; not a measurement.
{"formula": "Ni3RuRh3", "space_group": "P6_3/m", "property": "relaxed structure and formation energy", "method": {"name": "r²SCAN", "program": "dft", "known_error": "On magnetic metals in our tests, it missed measured formation enthalpies by 0.08 eV per atom and volumes by 2% on average. Its competing phases and elements may have used any of our builds. Put on one zero, their energies agreed within 0.13 meV per atom in nine of ten, but about one magnetic run in fifty ended in another state."}, "notes": ["A learned potential took the relaxation's first steps, and DFT finished it. No distortion of lower symmetry was looked for, except any that an order of spins or orbitals brings, so the crystal may be unstable against one.", "The hull is built from a list of measured and predicted phases of these elements, in the same method. Most of those were relaxed by a learned potential and then loosely by DFT, which in a few left the potential's cell as it was.", "In our tests the cohesive energies of 22 transition metals missed by 0.4 eV per atom on average, and a compound carries its elements' errors in proportion.", "The states at the Fermi level are averaged over about 0.1 eV.", "The formation energy is relative to ferromagnetic fcc Ni, hcp Ru and fcc Rh.", "Our list of phases has no other structure of this formula, so none was compared.", "r²SCAN can give a metal moments that are too large, or that the real one lacks, and can choose the wrong order."], "values": {"formation_energy_eV_per_atom": 0.067, "energy_above_hull_meV_per_atom": 70, "cohesive_energy_eV_per_atom": 5.16, "band_gap_eV": 0.0, "states_at_fermi_level_per_eV_per_atom": 1.2, "unenhanced_sommerfeld_coefficient_mJ_per_K2_per_mol_of_atoms": 2.83, "density_g_per_cm3": 11.12, "volume_Å3_per_atom": 12.5, "magnetic_order": "ferromagnetic", "kind_of_order_is_decided_in_this_method": true, "net_moment_μB_per_formula_unit": 3.16, "dimensions_of_bonding": 3, "is_polar": false, "nearest_neighbours_Å": {"Ni–Ni": 2.52, "Ni–Rh": 2.53, "Ru–Rh": 2.6}, "neighbours": {"Ni": "6 Ni (2 at 2.52 and 4 at 2.56 Å), 5 Rh at 2.53 to 2.72 Å and 1 Ru at 2.68 Å [anticuboctahedron]", "Ru": "9 Rh (3 at 2.60 and 6 at 2.63 Å) and 3 Ni at 2.68 Å [anticuboctahedron]", "Rh": "5 Ni at 2.53 to 2.72 Å, 3 Ru (1 at 2.60 and 2 at 2.63 Å) and 4 Rh (2 at 2.63 and 2 at 2.71 Å) [anticuboctahedron]"}, "lowest_mixture_of_other_formulas": [{"formula": "Ni4Rh", "space_group": "I4/m", "share_of_atoms": 0.536, "formation_energy_eV_per_atom": -0.002, "structure_is_from": "Alexandria"}, {"formula": "RuRh", "space_group": "P-3m1", "share_of_atoms": 0.235, "formation_energy_eV_per_atom": -0.008, "structure_is_from": "Alexandria"}, {"formula": "RuRh8", "space_group": "I4/mmm", "share_of_atoms": 0.23, "formation_energy_eV_per_atom": -0.002, "structure_is_from": "Alexandria"}], "energy_above_that_mixture_meV_per_atom": 70}, "structure": {"cell": {"a": 6.92, "c": 4.22}, "sites": [["Ni", "6h", 0.0426, 0.2279, 0.25], ["Ru", "2c", "1/3", "2/3", 0.25], ["Rh", "6h", 0.462, 0.3718, 0.25]], "relaxed_in": "r²SCAN", "before_relaxation": {"source": "a calculated one from the Alexandria database", "space_group": "P6_3/m", "cell": {"a": 6.992, "c": 4.266}, "sites": [["Ni", "6h", 0.0433, 0.2274, 0.25], ["Ru", "2c", "1/3", "2/3", 0.25], ["Rh", "6h", 0.4623, 0.3722, 0.25]]}}, "run_times": {"relaxation_and_ground_state": ["The learned potential PET-OMat, first guess at the structure, which DFT may not use (14 atoms): 13 s on 4 vCPUs (Intel Xeon).", "r²SCAN single point, 2 runs (14 atoms): 18 s (360 k-points, light settings) and 25 s (96 k-points, spin-polarised) on 4 vCPUs (Intel Xeon).", "r²SCAN single point, 15 runs (spin-polarised): from 15 s (14 atoms, 360 k-points, light settings) to 3.6 min (28 atoms, 384 k-points) on 16 vCPUs (Intel Xeon), summing to 13 min.", "r²SCAN relaxation, 2 runs (spin-polarised, 5 steps): 26 s (14 atoms, 243 k-points) and 2.0 min (28 atoms, 112 k-points) on 16 vCPUs (Intel Xeon).", "r²SCAN single point with band energies (14 atoms, 768 k-points, bands at 174 k-points, spin-polarised): 52 s on 16 vCPUs (Intel Xeon).", "Together these used 4.5 vCPU-hours."]}}